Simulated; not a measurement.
{"series": "dissociative adsorption, as the site changes (reaction: Si₃H₈(g) → SiH(SiH₃)₂* + H*; crystal: Si; face: (001)-2×1 with rebonded SB steps; cover of the other sites: none)", "what_changes": "the site", "about": "These values are gathered from the members' own records, and the series may have further members that aren't given here. A pair of members is compared in the methods that have both. The methods disagree on it if two put it in opposite orders, each by more than any stated margin, and it's otherwise too close to tell if one is within that margin. Signs are counted likewise. A percentage is null where the mean size is within the margin. Agreement between methods doesn't show that they're right.", "quantities": [{"quantity": "the barrier from the lowest earlier minimum on the surface to the saddle, in eV", "methods_and_checks": ["Plane-wave PAW DFT on slabs in the DFT code, with no zero-point terms. A learned potential proposed the structures, r²SCAN+rVV10 converged them, and any other method is a single point on those. This sort of step missed our check against measurements. Against 3 measured activation energies of hydrides' and HCl's sticking on Si(001) and Ge(001), with zero-point terms added and the lowest of our mechanisms for each, r²SCAN+rVV10 was off by 0.33 eV on average (98% of their mean size), and too low in each. On the same structures the error was 0.26 eV (77%) in HSE06-D3(BJ), 0.21 eV (62%) in rev-vdW-DF2, 0.19 eV (57%) in RPBE. An apparent activation energy of sticking is only a rough measure of the saddle's energy from the gas. RPBE has no dispersion term, so can put a state that dispersion binds, as it does a large adsorbed molecule, far too high. The methods' agreement is therefore also counted without it."], "members": [{"member": "at the two atoms of the upper terrace's last dimer (bare Si and bare Si)", "note": "Its own record lists a doubt.", "r²SCAN+rVV10": 0.53, "HSE06-D3(BJ)": 0.57, "rev-vdW-DF2": 0.5, "RPBE": 0.03}, {"member": "at two neighbouring rebonded atoms at a step's foot (bare Si and bare Si)", "note": "Its own record lists a doubt.", "r²SCAN+rVV10": 0.15, "HSE06-D3(BJ)": 0.21, "rev-vdW-DF2": 0.17, "RPBE": 0.0}], "agreement": {"margin": 0.03, "all methods but RPBE": {"on_each_member's_sign": {"agree": 2, "disagree": 0}, "on_each_pair's_order": {"agree": 1, "disagree": 0}}, "all methods": {"on_each_member's_sign": {"agree": 0, "disagree": 0, "too_close_to_tell": 2}, "on_each_pair's_order": {"agree": 0, "disagree": 0, "too_close_to_tell": 1}}, "HSE06-D3(BJ) against r²SCAN+rVV10": {"on_each_member's_sign": {"agree": 2, "disagree": 0}, "on_each_pair's_order": {"agree": 1, "disagree": 0}, "mean_difference": 0.05, "mean_absolute_difference_as_percent_of_the_mean_size": 14.7, "mean_absolute_difference_in_changes_between_members_as_percent_of_their_mean_size": 5.3}, "rev-vdW-DF2 against r²SCAN+rVV10": {"on_each_member's_sign": {"agree": 2, "disagree": 0}, "on_each_pair's_order": {"agree": 1, "disagree": 0}, "mean_difference": -0.005, "mean_absolute_difference_as_percent_of_the_mean_size": 7.4, "mean_absolute_difference_in_changes_between_members_as_percent_of_their_mean_size": 13.2}, "RPBE against r²SCAN+rVV10": {"on_each_member's_sign": {"agree": 0, "disagree": 0, "too_close_to_tell": 2}, "on_each_pair's_order": {"agree": 0, "disagree": 0, "too_close_to_tell": 1}, "mean_difference": -0.325, "mean_absolute_difference_as_percent_of_the_mean_size": 95.6, "mean_absolute_difference_in_changes_between_members_as_percent_of_their_mean_size": 92.1}}}, {"quantity": "the largest rise on the whole way from the reactants to the products, any desorption included, in eV", "methods_and_checks": ["Plane-wave PAW DFT on slabs in the DFT code, with no zero-point terms. A learned potential proposed the structures, r²SCAN+rVV10 converged them, and any other method is a single point on those. This sort of step missed our check against measurements. Against 3 measured activation energies of hydrides' and HCl's sticking on Si(001) and Ge(001), with zero-point terms added and the lowest of our mechanisms for each, r²SCAN+rVV10 was off by 0.33 eV on average (98% of their mean size), and too low in each. On the same structures the error was 0.26 eV (77%) in HSE06-D3(BJ), 0.21 eV (62%) in rev-vdW-DF2, 0.19 eV (57%) in RPBE. An apparent activation energy of sticking is only a rough measure of the saddle's energy from the gas. RPBE has no dispersion term, so can put a state that dispersion binds, as it does a large adsorbed molecule, far too high. The methods' agreement is therefore also counted without it."], "members": [{"member": "at the two atoms of the upper terrace's last dimer (bare Si and bare Si)", "note": "Its own record lists a doubt.", "r²SCAN+rVV10": 0.53, "HSE06-D3(BJ)": 0.57, "rev-vdW-DF2": 0.5, "RPBE": 0.2}, {"member": "at two neighbouring rebonded atoms at a step's foot (bare Si and bare Si)", "note": "Its own record lists a doubt.", "r²SCAN+rVV10": 0.15, "HSE06-D3(BJ)": 0.21, "rev-vdW-DF2": 0.17, "RPBE": 0.11}], "agreement": {"margin": 0.03, "all methods but RPBE": {"on_each_member's_sign": {"agree": 2, "disagree": 0}, "on_each_pair's_order": {"agree": 1, "disagree": 0}}, "all methods": {"on_each_member's_sign": {"agree": 2, "disagree": 0}, "on_each_pair's_order": {"agree": 1, "disagree": 0}}, "HSE06-D3(BJ) against r²SCAN+rVV10": {"on_each_member's_sign": {"agree": 2, "disagree": 0}, "on_each_pair's_order": {"agree": 1, "disagree": 0}, "mean_difference": 0.05, "mean_absolute_difference_as_percent_of_the_mean_size": 14.7, "mean_absolute_difference_in_changes_between_members_as_percent_of_their_mean_size": 5.3}, "rev-vdW-DF2 against r²SCAN+rVV10": {"on_each_member's_sign": {"agree": 2, "disagree": 0}, "on_each_pair's_order": {"agree": 1, "disagree": 0}, "mean_difference": -0.005, "mean_absolute_difference_as_percent_of_the_mean_size": 7.4, "mean_absolute_difference_in_changes_between_members_as_percent_of_their_mean_size": 13.2}, "RPBE against r²SCAN+rVV10": {"on_each_member's_sign": {"agree": 2, "disagree": 0}, "on_each_pair's_order": {"agree": 1, "disagree": 0}, "mean_difference": -0.185, "mean_absolute_difference_as_percent_of_the_mean_size": 54.4, "mean_absolute_difference_in_changes_between_members_as_percent_of_their_mean_size": 76.3}}}, {"quantity": "the saddle's energy from the gas, in eV", "methods_and_checks": ["Plane-wave PAW DFT on slabs in the DFT code, with no zero-point terms. A learned potential proposed the structures, r²SCAN+rVV10 converged them, and any other method is a single point on those. This sort of step missed our check against measurements. Against 3 measured activation energies of hydrides' and HCl's sticking on Si(001) and Ge(001), with zero-point terms added and the lowest of our mechanisms for each, r²SCAN+rVV10 was off by 0.33 eV on average (98% of their mean size), and too low in each. On the same structures the error was 0.26 eV (77%) in HSE06-D3(BJ), 0.21 eV (62%) in rev-vdW-DF2, 0.19 eV (57%) in RPBE. An apparent activation energy of sticking is only a rough measure of the saddle's energy from the gas. RPBE has no dispersion term, so can put a state that dispersion binds, as it does a large adsorbed molecule, far too high. The methods' agreement is therefore also counted without it."], "members": [{"member": "at the two atoms of the upper terrace's last dimer (bare Si and bare Si)", "note": "Its own record lists a doubt.", "r²SCAN+rVV10": -0.33, "HSE06-D3(BJ)": -0.57, "rev-vdW-DF2": -0.32, "RPBE": 0.2}, {"member": "at two neighbouring rebonded atoms at a step's foot (bare Si and bare Si)", "note": "Its own record lists a doubt.", "r²SCAN+rVV10": -0.71, "HSE06-D3(BJ)": -0.96, "rev-vdW-DF2": -0.69, "RPBE": 0.11}], "agreement": {"margin": 0.03, "all methods but RPBE": {"on_each_member's_sign": {"agree": 2, "disagree": 0}, "on_each_pair's_order": {"agree": 1, "disagree": 0}}, "all methods": {"on_each_member's_sign": {"agree": 0, "disagree": 2}, "on_each_pair's_order": {"agree": 1, "disagree": 0}}, "HSE06-D3(BJ) against r²SCAN+rVV10": {"on_each_member's_sign": {"agree": 2, "disagree": 0}, "on_each_pair's_order": {"agree": 1, "disagree": 0}, "mean_difference": -0.245, "mean_absolute_difference_as_percent_of_the_mean_size": 47.1, "mean_absolute_difference_in_changes_between_members_as_percent_of_their_mean_size": 2.6}, "rev-vdW-DF2 against r²SCAN+rVV10": {"on_each_member's_sign": {"agree": 2, "disagree": 0}, "on_each_pair's_order": {"agree": 1, "disagree": 0}, "mean_difference": 0.015, "mean_absolute_difference_as_percent_of_the_mean_size": 2.9, "mean_absolute_difference_in_changes_between_members_as_percent_of_their_mean_size": 2.6}, "RPBE against r²SCAN+rVV10": {"on_each_member's_sign": {"agree": 0, "disagree": 2}, "on_each_pair's_order": {"agree": 1, "disagree": 0}, "mean_difference": 0.675, "mean_absolute_difference_as_percent_of_the_mean_size": 129.8, "mean_absolute_difference_in_changes_between_members_as_percent_of_their_mean_size": 76.3}}}, {"quantity": "the adsorption energy, in eV", "methods_and_checks": ["Plane-wave PAW DFT on slabs in the DFT code, with no zero-point terms. A learned potential proposed the structures, r²SCAN+rVV10 converged them, and any other method is a single point on those. This sort of step missed our check against measurements. Against 3 measured activation energies of hydrides' and HCl's sticking on Si(001) and Ge(001), with zero-point terms added and the lowest of our mechanisms for each, r²SCAN+rVV10 was off by 0.33 eV on average (98% of their mean size), and too low in each. On the same structures the error was 0.26 eV (77%) in HSE06-D3(BJ), 0.21 eV (62%) in rev-vdW-DF2, 0.19 eV (57%) in RPBE. An apparent activation energy of sticking is only a rough measure of the saddle's energy from the gas. RPBE has no dispersion term, so can put a state that dispersion binds, as it does a large adsorbed molecule, far too high. The methods' agreement is therefore also counted without it."], "members": [{"member": "at the two atoms of the upper terrace's last dimer (bare Si and bare Si)", "note": "Its own record lists a doubt.", "r²SCAN+rVV10": -0.87, "HSE06-D3(BJ)": -1.14, "rev-vdW-DF2": -0.82, "RPBE": 0.18}, {"member": "at two neighbouring rebonded atoms at a step's foot (bare Si and bare Si)", "note": "Its own record lists a doubt.", "r²SCAN+rVV10": -0.86, "HSE06-D3(BJ)": -1.17, "rev-vdW-DF2": -0.86, "RPBE": 0.11}], "agreement": {"margin": 0.03, "all methods but RPBE": {"on_each_member's_sign": {"agree": 2, "disagree": 0}, "on_each_pair's_order": {"agree": 0, "disagree": 0, "too_close_to_tell": 1}}, "all methods": {"on_each_member's_sign": {"agree": 0, "disagree": 2}, "on_each_pair's_order": {"agree": 0, "disagree": 0, "too_close_to_tell": 1}}, "HSE06-D3(BJ) against r²SCAN+rVV10": {"on_each_member's_sign": {"agree": 2, "disagree": 0}, "on_each_pair's_order": {"agree": 0, "disagree": 0, "too_close_to_tell": 1}, "mean_difference": -0.29, "mean_absolute_difference_as_percent_of_the_mean_size": 33.5, "mean_absolute_difference_in_changes_between_members_as_percent_of_their_mean_size": null}, "rev-vdW-DF2 against r²SCAN+rVV10": {"on_each_member's_sign": {"agree": 2, "disagree": 0}, "on_each_pair's_order": {"agree": 0, "disagree": 0, "too_close_to_tell": 1}, "mean_difference": 0.025, "mean_absolute_difference_as_percent_of_the_mean_size": 2.9, "mean_absolute_difference_in_changes_between_members_as_percent_of_their_mean_size": null}, "RPBE against r²SCAN+rVV10": {"on_each_member's_sign": {"agree": 0, "disagree": 2}, "on_each_pair's_order": {"agree": 0, "disagree": 0, "too_close_to_tell": 1}, "mean_difference": 1.01, "mean_absolute_difference_as_percent_of_the_mean_size": 116.8, "mean_absolute_difference_in_changes_between_members_as_percent_of_their_mean_size": null}}}, {"quantity": "the reaction energy, in eV", "methods_and_checks": ["Plane-wave PAW DFT on slabs in the DFT code, with no zero-point terms. A learned potential proposed the structures, r²SCAN+rVV10 converged them, and any other method is a single point on those. This sort of step missed our check against measurements. Against 3 measured activation energies of hydrides' and HCl's sticking on Si(001) and Ge(001), with zero-point terms added and the lowest of our mechanisms for each, r²SCAN+rVV10 was off by 0.33 eV on average (98% of their mean size), and too low in each. On the same structures the error was 0.26 eV (77%) in HSE06-D3(BJ), 0.21 eV (62%) in rev-vdW-DF2, 0.19 eV (57%) in RPBE. An apparent activation energy of sticking is only a rough measure of the saddle's energy from the gas. RPBE has no dispersion term, so can put a state that dispersion binds, as it does a large adsorbed molecule, far too high. The methods' agreement is therefore also counted without it."], "members": [{"member": "at the two atoms of the upper terrace's last dimer (bare Si and bare Si)", "note": "Its own record lists a doubt.", "r²SCAN+rVV10": -2.52, "HSE06-D3(BJ)": -2.79, "rev-vdW-DF2": -2.34, "RPBE": -1.58}, {"member": "at two neighbouring rebonded atoms at a step's foot (bare Si and bare Si)", "note": "Its own record lists a doubt.", "r²SCAN+rVV10": -3.1, "HSE06-D3(BJ)": -3.41, "rev-vdW-DF2": -2.84, "RPBE": -1.86}], "agreement": {"margin": 0.03, "all methods but RPBE": {"on_each_member's_sign": {"agree": 2, "disagree": 0}, "on_each_pair's_order": {"agree": 1, "disagree": 0}}, "all methods": {"on_each_member's_sign": {"agree": 2, "disagree": 0}, "on_each_pair's_order": {"agree": 1, "disagree": 0}}, "HSE06-D3(BJ) against r²SCAN+rVV10": {"on_each_member's_sign": {"agree": 2, "disagree": 0}, "on_each_pair's_order": {"agree": 1, "disagree": 0}, "mean_difference": -0.29, "mean_absolute_difference_as_percent_of_the_mean_size": 10.3, "mean_absolute_difference_in_changes_between_members_as_percent_of_their_mean_size": 6.9}, "rev-vdW-DF2 against r²SCAN+rVV10": {"on_each_member's_sign": {"agree": 2, "disagree": 0}, "on_each_pair's_order": {"agree": 1, "disagree": 0}, "mean_difference": 0.22, "mean_absolute_difference_as_percent_of_the_mean_size": 7.8, "mean_absolute_difference_in_changes_between_members_as_percent_of_their_mean_size": 13.8}, "RPBE against r²SCAN+rVV10": {"on_each_member's_sign": {"agree": 2, "disagree": 0}, "on_each_pair's_order": {"agree": 1, "disagree": 0}, "mean_difference": 1.09, "mean_absolute_difference_as_percent_of_the_mean_size": 38.8, "mean_absolute_difference_in_changes_between_members_as_percent_of_their_mean_size": 51.7}}}]}